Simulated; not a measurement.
{"fragment": "Al(CH3)3", "formula": "AlC3H9", "covered_by": "(Cp)*, 5 in the cell, or 3.1 a nm²", "abbreviations": {"Cp": "cyclopentadienyl, C5H5"}, "face": "RuAl(100)", "about": "Part of a network of reactions for the thermal atomic layer deposition of RuAl on itself. The slab was cut from the crystal at rev-vdW-DF2's lattice (a = 2.993 Å), and is 8.8 Å thick, with its lowest 57% of atoms held and Al outermost. In rev-vdW-DF2 it had the lowest surface energy of 8 endings of 5 low-index faces that aren't polar, each in its smallest cell, at chemical potentials midway between those of the film's equilibria with its two neighbouring solids. In rev-vdW-DF2's tests of this slab with Cl, CO and an adatom, a finer k-mesh than the energies' moved an energy of adsorption by up to 0.02 eV (0.9%), a wider cell (where the site was the same) by 0.02 eV (0.9%), and more held layers by 0.02 eV (1.2%), where the percentages are of those energies' mean size.", "method": "Plane-wave PAW DFT in our DFT code. rev-vdW-DF2 made the structures and vibrations, from starts that learned potentials proposed, and r²SCAN+rVV10, optB88-vdW and RPBE are single points on those structures. optB88-vdW is close kin to rev-vdW-DF2, so their agreement shows little. RPBE has no dispersion, so it binds large fragments too weakly, to the slab and to each other. A star marks what is adsorbed. Energies are electronic, with no zero-point energy unless they say so. PET-MAD ran with D3 dispersion. The slab is Al72Ru54, with its lowest 72 atoms held, in a cell of 1.61 nm² by 30 Å, with a dipole correction. Its k-mesh is 2×2 shifted for structures and 3×3 for energies, which are extrapolated from a Gaussian smearing of 0.2 eV. Each energy had a search for lower electronic states. rev-vdW-DF2's also tested for a magnet, and the other methods have spin only where it found one. In a bond or a structure the slab's atoms are marked (s) and the layer's (l), and z is from the slab's highest atom under the layer alone. Atoms count as bonded within 1.22 times the sum of their covalent radii plus 0.1 Å, and hollows of different stacking aren't told apart. Wavenumbers are with the slab held still, so by the reduced mass the stretch of a bond to one of its atoms is too low, by up to about half where that atom is much the lighter. The layer is held still too, so the stretch of a heavy atom's bond to one of its light atoms can be several times too low. The layer's copies are spectators, and whatever the equation names is added to them. Every structure has that same count, which stay whole on the slab but are arranged anew, and its energy is taken against the layer alone, as its own search arranged it, which needn't be the lowest way. What is added can squeeze the spectators into the rest of a small cell, which can cost more than on a wide face at this coverage. Only a metal atom that is added, bare or in a complex, may bond to spectators, and not if one of its ligands is their like. Any other bond to one counts as another species, and so as another step. Whether such a layer would form, or last at a process's temperature, isn't tested here.", "the_layer_alone_in_rev-vdW-DF2": {"copies_by_their_bonds": {"C to 1 Al": 3, "C to 1 Al (×2)": 2}}, "known_errors": ["Against 9 binding energies of H, O and small molecules on Ru, Rh and Ir, derived from measurements, the mean absolute error was 0.33 eV (29% of the mean size) in rev-vdW-DF2, 0.49 (43%) in r²SCAN+rVV10, 0.33 (29%) in optB88-vdW and 0.29 (25%) in RPBE. In rev-vdW-DF2, all of them were too strong. RPBE's error is mostly that of NH₃ and two alkanes, which it binds too weakly or not at all. In rev-vdW-DF2, 7 differences between them of over 0.2 eV (0.61 on average) were 25% off, and 100% had the right sign. So rev-vdW-DF2 missed our pass mark (0.2 eV and 25%, with differences under 50% off and 85% right in sign). Trends between faces are barely tested. No measured case had a halogen, a precursor or a large ligand, or was on Mo or a compound.", "In all 26 whole reactions that were checked against tabulated enthalpies (of metal halides, carbonyls and RuO₄), all four methods put the way from the gaseous precursor to the film too far uphill, by a mean 1.6 to 1.9 eV a molecule (47% to 57% of the mean size). Their spread doesn't show this error, and how it's shared among the steps is unknown.", "That check is of clean faces. Among spectators only two values were checked, water's binding among O on Ru and CO's barrier to burning among O on Rh (with 0.44 of a layer, against the measured 0.5), and the mean absolute error was 0.18 eV (20% of the mean size) in rev-vdW-DF2, 0.33 (37%) in r²SCAN+rVV10, 0.18 (21%) in optB88-vdW and 0.27 (30%) in RPBE. These are too few for a pass.", "A lower arrangement may exist. A fragment that is no step's reactant has seldom had such a start.", "Of 161 random states and tops on covered faces, a search twice as long from another seed found one lower by over 0.1 eV for 29 (18%), by 1.12 eV at most, and only a higher one for 25. It found one for 1 of the 2 that had none.", "In 14 random cases with no spin in the narrower cells, VASP's r²SCAN+rVV10 gave the saddles' heights over their two ends within 0.008 eV of this program's on average (1.0% of their mean size), and 0.04 eV at worst."], "search": "The learned potential PET-MAD relaxed 56 starts, and then 32 changes to the lowest. The starts brought the free molecule down onto the layer or into a hole in it, or took its poses from the clean face, so a lower form may lie behind a barrier. Some were set aside, as a spectator rose out of contact with the slab (2 starts). Another learned potential relaxed the lowest again. DFT relaxed 4 of the proposed structures.", "reaction": "Al(CH3)3(g) → Al(CH3)3*", "its_energy_eV": {"covered": {"rev-vdW-DF2": -0.66, "r²SCAN+rVV10": -0.73, "optB88-vdW": -0.81, "RPBE": 0.12, "range": "0.93 eV, 160% of their mean size (0.15 eV without RPBE)", "signs": "differ, but only by RPBE's"}, "clean": {"rev-vdW-DF2": -1.49, "r²SCAN+rVV10": -1.71, "optB88-vdW": -1.47, "RPBE": -0.55}}, "rise_from_the_clean_face_eV": {"rev-vdW-DF2": 0.83, "r²SCAN+rVV10": 0.98, "optB88-vdW": 0.66, "RPBE": 0.67, "range": "0.32 eV, 41% of their mean size (0.32 eV without RPBE)", "signs": "agree"}, "in_rev-vdW-DF2": {"bonded": "it lies clear of the slab", "bonded_on_the_clean_face": "Al to 4 Al and 1 Ru; C to 1 Al (×2)", "bonds_to_the_slab_Å": "none, and the nearest contact is 4.69 Å", "own_bonds_Å": {"Al1–C2": 1.98, "Al1–C6": 1.98, "Al1–C10": 1.98}, "bader_charge_e": -0.02, "bader_charges_e": {"Al1": 2.26, "C2": -0.69, "C6": -0.7, "C10": -0.69}, "work_function_eV": {"the_layer_alone": 4.07, "with_it": 4.41}, "wavenumbers_cm-1": "29 51 55 89 112 121 130 137 157 169 174 184 501 561 567 570 624 627 684 722 726 1171 1176 1180 1398 1400 1402 1409 1410 1413 2906 2915 2917 2968 2979 2981 2983 2991 2996", "to_the_nearest_spectators_Å": ["Al1–C(l) 2.58", "H8–H(l) 2.60", "H7–H(l) 2.66"], "structure_Å": "Al1 0.00 0.00 5.02; C2 -1.88 -0.39 5.49; H3 -2.21 -1.38 5.12; H4 -1.99 -0.41 6.58; H5 -2.59 0.36 5.11; C6 0.57 1.89 4.79; H7 -0.17 2.50 4.25; H8 1.54 1.98 4.29; H9 0.69 2.37 5.78; C10 1.38 -1.34 5.50; H11 2.31 -1.22 4.92; H12 1.65 -1.23 6.56; H13 1.02 -2.37 5.37; C(l) 0.24 -0.56 2.51; H(l) 1.45 3.95 2.59; H(l) -1.84 3.39 2.38"}, "notes": ["Some of the clean face's values are from a cell of another width.", "Al(CH3)3* is bound differently on the clean face (Al to 4 Al and 1 Ru; C to 1 Al (×2)), so the two faces' values are of unlike states."], "run_times": ["a search for a fragment's layers with the learned potential PET-MAD (226 atoms): 6,252 s on 16 vCPUs (AMD EPYC).", "anneals by molecular dynamics, and relaxations with a learned potential, and not DFT (176 atoms): 105 s on one shared H100.", "relaxations with a learned potential, and not DFT, 2 runs (176 to 189 atoms): 3 to 4 s each on one shared H100.", "rev-vdW-DF2 relaxation of a slab in our DFT code, 8 runs (176 to 189 atoms): 389 to 1,816 s each on 16 vCPUs (AMD EPYC, Intel Xeon).", "rev-vdW-DF2 single point on a slab in our DFT code, with a search for lower electronic states, 5 runs (176 to 189 atoms): 67 to 607 s each on 16 vCPUs (AMD EPYC, Intel Xeon).", "a search for a fragment's poses with the learned potential PET-MAD (139 atoms): 931 s on 16 vCPUs (AMD EPYC).", "a search for a fragment's poses among spectators with the learned potential PET-MAD (189 atoms): 2,338 s on 16 vCPUs (AMD EPYC).", "r²SCAN+rVV10 single point on a slab in our DFT code, with a search for lower electronic states, 4 runs (176 to 189 atoms): 243 to 402 s each on 16 vCPUs (AMD EPYC).", "optB88-vdW single point on a slab in our DFT code, with a search for lower electronic states, 4 runs (176 to 189 atoms): 118 to 255 s each on 16 vCPUs (AMD EPYC, Intel Xeon).", "RPBE single point on a slab in our DFT code, with a search for lower electronic states, 4 runs (176 to 189 atoms): 94 to 269 s each on 16 vCPUs (AMD EPYC, Intel Xeon).", "rev-vdW-DF2 force constants of an adsorbate by finite differences in our DFT code, 3 runs (189 atoms): 706 to 2,141 s each on 16 vCPUs (AMD EPYC, Intel Xeon).", "rev-vdW-DF2 relaxation with a molecule's height held in our DFT code, with the learned potential PET-MAD choosing the steps, 2 runs (189 atoms): 804 to 2,482 s each on 16 vCPUs (Intel Xeon).", "a run of our DFT code that needed more memory, 2 runs (176 to 189 atoms): 290 to 488 s each on 16 vCPUs (AMD EPYC, Intel Xeon).", "rev-vdW-DF2 single point on a slab in our DFT code, with a search for lower electronic states, 2 runs (176 to 189 atoms): 197 to 282 s each on 32 vCPUs (AMD EPYC)."]}